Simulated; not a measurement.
{"formula": "Mg5RhPt6", "space_group": "Immm", "property": "optical response and colour of a metal", "method": {"name": "r²SCAN", "program": "dft", "known_error": "In our tests on 21 metals, its reflectance near 633 nm missed the measured one by 4 percentage points in the median, but by 19 to 28 in copper, TiN and AuAl₂, and in an earlier test by 38 in VN."}, "notes": ["The spectrum is that of independent particles, without local fields or spin–orbit coupling. The free electrons' damping isn't calculated, but taken as 0.1 eV. The transitions between bands are smeared by 0.1 eV, and their lifetimes, which would smooth peaks and dips, are left out.", "A reflectance is a flat surface's at normal incidence, and the colour is that of its mirror reflection in daylight. They and ε are means over polarisations. The film is free-standing and has that mean ε, and the sunlight is AM1.5G. The sphere is far smaller than the wavelength, and a value for a range is a mean over photon energy.", "The lowest plasmon is taken as the first energy at which ε₁ rises through zero with an ε₂ under 2, or under 5 if that zero is sharp. The strongest peak of energy loss can lie far higher. Over 8 eV ε₁ often grazes zero, so the plasmon can be many eV wide, and another zero could have counted. Its energy hasn't been tested against measurement."], "structure": {"cell": {"a": 4.065, "b": 7.452, "c": 12.113}, "sites": [["Mg", "2a", 0, 0, 0], ["Mg", "4i", 0, 0, 0.3462], ["Mg", "4j", 0.5, 0, 0.1703], ["Rh", "2d", 0.5, 0, 0.5], ["Pt", "4h", 0, 0.2591, 0.5], ["Pt", "8l", 0, 0.2454, 0.1663]], "relaxed_in": "r²SCAN", "starting_structure": "a calculated one from the Alexandria database"}, "values": {"unscreened_plasma_energy_of_free_electrons_eV": 3.79, "least_unscreened_plasma_energy_over_polarisations_eV": 2.84, "polarisation_of_plasmon_and_onset": "along a", "lowest_plasmon_eV": 16.24, "interband_onset_eV": null, "reflectance_percent": {"450 nm": 59, "550 nm": 62, "633 nm": 65, "650 nm": 65}, "permittivity_at_633_nm": {"ε1": -9.8, "ε2": 22}, "interband_ε2": {"0.5 eV": 107, "0.75 eV": 73, "1 eV": 49, "1.25 eV": 42, "1.5 eV": 31, "2 eV": 21, "3 eV": 11, "5 eV": 6.0}, "plasmonic_quality_−ε1/ε2_at_633_nm": 0.45, "colour_CIELAB": {"L*": 83, "a*": 0, "b*": 2, "C*": 2}, "sunlight_absorbed_by_an_opaque_piece_percent": 33, "daylight_through_a_10_nm_film_percent": 22, "width_of_hyperbolic_range_eV": 0.0, "absorption_of_a_small_sphere_in_water_um2_per_um3": {"400 to 700 nm": 17, "700 to 1350 nm": 3.8}, "mean_interband_ε2_from_800_to_2500_nm": 56}, "ground_state": {"method": "r²SCAN", "program": "dft", "energy_above_hull_meV_per_atom": 40, "magnetic_order": "none"}, "notes_on_the_results": {"notes": ["The free electrons' plasma energy is 3.79 eV (4.7 along a, 2.8 along b and 3.6 along c). The plasmon is given for light polarised along a, where the crystal conducts best. That polarisation's ε₁ first rises through zero at 8.49 eV, but with an ε₂ of 2.6 that is too damped to count as a plasmon. With such a loss a zero counts only if its width is under a fifth of its energy, and this one's width is 4.08 eV. The lowest zero that is sharp, or has little loss, is the plasmon at 16.24 eV.", "For light polarised along a, the ε₂ of the transitions between bands is already over 1 at 0.3 eV, the lowest energy that is looked at, so no onset is given. A clear window, in which it stays under 1 just above the plasmon, is looked for only where the plasmon lies under 5 eV.", "At 633 nm, depending on the polarisation, it reflects 65% along a, 62% along b and 68% along c, a contrast of 6 points.", "The absorption of a small sphere of it in water has no strong, clear peak between 0.5 and 5 eV, but rises to 80 μm² per μm³ by 5 eV. The sphere's plasmon needs ε₁ near −3.5 and a small ε₂.", "From 0.31 eV to 0.75 eV, ε₁ is negative for one polarisation and positive for another, and that is the widest of several such stretches. But to count as hyperbolic it has to be larger in size than ε₂ in both, and no such range is 0.05 eV wide. Within that stretch it comes nearest at 0.55 eV, where ε is −82 + 104i along a, 18 + 91i along b and −16 + 126i along c."]}, "run_times": {"this_property": ["r²SCAN single point with independent-particle optics (12 atoms, 324 k-points, 162-point k-mesh for the optics, 180 bands, k·p interpolation between the k-points): 2.1 min on 4 vCPUs (AMD EPYC)."]}}